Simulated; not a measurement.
{"formula": "SrLaSbTe", "space_group": "R3m", "property": "point defect", "of": {"defect": "Li on Sr's site"}, "method": {"name": "DD-RSH-CAM supercell at one k-point, with the atoms held where r²SCAN+rVV10 left them after a search in PBEsol, and corrected for its size", "program": "VASP 6.6.1, with our DFT code for the band gap and the permittivities, and pydefect 0.10.1 for the correction", "known_error": "Four deep acceptors' levels were 0.4 to 1.2 eV deeper than measured."}, "notes": ["Charges from +1 to −1 were calculated, in a supercell of 48 atoms whose images lie 12.4 Å apart. There, at one mean-value k-point, away from Γ, VASP relaxed eight defect structures with PBEsol, and then, with r²SCAN+rVV10, the best at each charge that the defect held. A relaxation stops, often at its first step in the second functional, once it is predicted to gain under 4 meV more in the first or 8 meV in the second, and that gain is counted. One that runs out of steps may have up to 50 meV left. The size correction (after Kumagai and Oba) uses a static permittivity of 14.7 to 19.0 by axis.", "Only the nearest neighbours are listed, so longer bonds may be left out.", "A shallow level's depth isn't the hybrid's own, since the model takes its mass and permittivity from the study in r²SCAN.", "The remaining notes are on the crystal's structure and ground state.", "Without spin–orbit coupling, a narrow gap in r²SCAN+rVV10 of a compound of Sb, Te, Hg or Tl can be too wide as well as too narrow.", "With spin–orbit coupling a gap in r²SCAN+rVV10 is usually too narrow, so it needn't be nearer the real one than the gap without."], "caution": "Some of these results are doubtful; see the notes after them.", "values": {"host_band_gap_eV": 0.93, "stable_charges": [0, -1], "transition_levels": [{"charges": "0/-1", "above_valence_band_eV": 0.03, "below_conduction_band_eV": 0.9, "kind": "shallow acceptor"}]}, "structure": {"cell": {"a": 4.674, "c": 22.954}, "sites": [["Sr", "3a", 0, 0, 0], ["La", "3a", 0, 0, 0.4928], ["Sb", "3a", 0, 0, 0.7514], ["Te", "3a", 0, 0, 0.2448]], "relaxed_in": "r²SCAN+rVV10", "starting_structure": "a calculated one from the Alexandria database"}, "ground_state": {"method": "r²SCAN+rVV10", "program": "our DFT code", "energy_above_hull_meV_per_atom": 66, "magnetic_order": "none"}, "notes_on_the_results": {"notes": ["VASP then ran DD-RSH-CAM on two of the defect's structures and on the perfect cell, with the atoms held. Those are the states that were stable in r²SCAN or might become so, and the hybrid hasn't tested any other charge. The valence-band top is the perfect cell's highest level, moved by r²SCAN's step from its k-point to the true top, and the gap of 0.9 eV is DD-RSH-CAM's by our DFT code. These values leave out spin–orbit coupling, which narrows the ground state's gap by 0.20 eV. DD-RSH-CAM's share of exact exchange falls from 100% at short range to 11% at long range, which is the inverse of the crystal's electronic permittivity, and is half way between at 0.4 Å.", "As the Fermi level rises through the gap, the defect's charge goes from 0 to −1. (0/−1) is shallow: no deeper state of its hole was found, and a hydrogen-like model with a calculated band mass of 0.58 free-electron masses binds it by roughly 0.026 eV. No positive state was found to be stable in the gap.", "Counting from the valence-band top, the study from r²SCAN+rVV10's energies, in HSE06's gap of 0.9 eV, has (0/−1) shallow, about 0.026 eV from the valence-band top by a hydrogen-like model.", "At a charge of −1, it has 3 Sb at 2.89 Å, where Sr had 3 Sb at 3.33 Å and 3 Te at 3.38 Å (of which 3 Te are now 3.96 Å away), and lies 0.8 Å off the site.", "In DD-RSH-CAM some of the charge is in a band at a charge of 0, so that state is left out.", "Much of the conduction-band bottom lies on La, whose 4f levels r²SCAN+rVV10 misplaces, so the defect's levels are less sure than usual.", "These further numbers aren't settled. A state at a charge of 0 isn't counted, since some of the charge is in a band. If it is counted, then by DD-RSH-CAM's own states, at 0 and −1, (0/−1) lies 0.04 eV above the valence-band top. The energy of so spread a hole depends on the cell. At its one k-point, the perfect crystal's highest filled level lies 0.19 eV below the valence-band top, and the hole gains up to 0.17 eV by exchange with itself."]}, "run_times": {"this_property": ["Our DFT code, r²SCAN DFPT permittivity and Born charges with their ground state (4 atoms, 196 k-points, further k-points of its own for the field's response): 37 s on 4 vCPUs (AMD EPYC).", "Our DFT code, RPA@r²SCAN dielectric matrix at one q-point with its ground state (4 atoms, 4 k-points, 1,299 empty bands, 150 eV screening cutoff): 7 s on 16 vCPUs (Intel Xeon).", "Our DFT code, DD-RSH-CAM single point (4 atoms, 108 k-points): 59 s on 16 vCPUs (Intel Xeon).", "Our DFT code, r²SCAN single point, 2 runs (4 atoms): 5 s (64 k-points) and 9 s (256 k-points) on 4 vCPUs (AMD EPYC).", "Our DFT code, r²SCAN single point with band energies, 3 runs (4 atoms): from 6 s (108 k-points, bands at 4 k-points) to 13 s (196 k-points, bands at 98 k-points) on 4 vCPUs (AMD EPYC), summing to 27 s.", "Our DFT code, HSE06 single point (4 atoms, 108 k-points): 15 s on 16 vCPUs (AMD EPYC).", "Our DFT code, r²SCAN DFPT Γ-point phonons, permittivity and Born charges with their ground state (4 atoms, 196 k-points, further k-points of its own for the field's response): 38 s on 16 vCPUs (AMD EPYC).", "pydefect, finite-size charge corrections, 8 runs: 2 to 3 s each on 4 vCPUs (AMD EPYC), summing to 17 s.", "Its runs, timed or not, include those on the perfect crystal, and the semilocal search for the defect's structures."]}}